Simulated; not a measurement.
{"formula": "C12H24AgI3S6", "space_group": "C2/m", "property": "band gap under pressure", "method": {"name": "r²SCAN+rVV10, from cells of slightly less and more volume with the shape and atoms relaxed, at 0 K", "program": "dft", "known_error": "In our tests of r²SCAN on nine mostly stiff crystals without moments, the gap's dE/d ln V was on average 1.0 eV from the measured one and its dE/dP 7 meV per GPa, though a soft crystal's error per GPa can be many times that."}, "notes": ["Its molecules, chains or layers are only weakly bound to one another, so the modulus, and any slope per GPa, is rough.", "The slopes leave out spin–orbit coupling, which can change them.", "The remaining notes are on the crystal's structure and ground state.", "r²SCAN+rVV10 puts Cu's and Ag's filled d levels too high, so such a compound's gap is typically 0.6 to 1.1 eV too narrow, and can close."], "caution": "Some of these results are doubtful; see the notes after them.", "values": {"gap_slope_with_pressure_meV_per_GPa": -11.2, "gap_slope_with_log_volume_eV": 0.13, "least_direct_gap_slope_with_log_volume_eV": 0.06, "hydrostatic_bulk_modulus_GPa": 11.9}, "structure": {"cell": {"a": 18.493, "b": 11.673, "c": 5.161, "beta": 96.11}, "sites": [["Ag", "2a", 0, 0, 0], ["C", "8j", 0.0414, 0.2864, 0.0151], ["C", "8j", 0.1661, 0.158, 0.1852], ["C", "8j", 0.1796, 0.1218, 0.9105], ["H", "8j", 0.0621, 0.2684, 0.8286], ["H", "8j", 0.0625, 0.3694, 0.0845], ["H", "8j", 0.1659, 0.1915, 0.772], ["H", "8j", 0.1876, 0.0946, 0.3287], ["H", "8j", 0.1951, 0.2384, 0.2325], ["H", "8j", 0.2375, 0.103, 0.9083], ["S", "4i", 0.1294, 0, 0.7667], ["S", "8j", 0.0729, 0.1771, 0.2512], ["I", "2d", 0, 0.5, 0.5], ["I", "4i", 0.3409, 0, 0.4566]], "relaxed_in": "r²SCAN+rVV10", "starting_structure": "a measured one from the Crystallography Open Database"}, "ground_state": {"method": "r²SCAN+rVV10", "program": "dft", "energy_above_hull_meV_per_atom": 60, "band_gap_eV": 1.16, "band_gap_with_spin_orbit_eV": 1.19, "magnetic_order": "none"}, "notes_on_the_results": {"notes": ["With 2% less and more volume (steps of 0.02 in ln V), and the shape and atoms relaxed, the pressure changes by +0.26 and −0.22 GPa, which is a bulk modulus of 11.9 GPa. Each 1% of volume changes a by 0.20%, b by 0.47% and c by 0.32%, and the angles too.", "The r²SCAN+rVV10 gap changes by −1 meV when squeezed and by +4 meV when stretched, so dE/d ln V is 0.13 eV and dE/dP is −11.2 meV per GPa. The two sides differ, so that slope is rough.", "The least direct gap changes by +1 meV when squeezed and by +3 meV when stretched, so its dE/d ln V is 0.06 eV and its dE/dP is −4.7 meV per GPa. The two sides differ, so that slope is rough.", "A slope of under 1 eV in the volume is within the method's error, so even its sign is unsure."]}, "run_times": {"this_property": ["r²SCAN+rVV10 relaxation in a fixed cell, 9 runs (46 atoms, 84 k-points): from 13 s (1 step) to 56 s (7 steps) on 16 vCPUs, summing to 4.3 min.", "r²SCAN+rVV10 single point with band energies, 3 runs (46 atoms): from 7 s to 22 s (both of those: 24 k-points, bands at 33 k-points) on 16 vCPUs, summing to 38 s.", "Together these used 78 vCPU-minutes."]}}